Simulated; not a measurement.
{"formula": "KYbW2O8", "space_group": "C2/c", "property": "electric field gradients and quadrupole couplings", "method": {"name": "r²SCAN", "program": "dft", "known_error": "In our tests on 74 crystals, none a known magnet or with a U, 83 quadrupole couplings lay typically 10% from the measured ones, but small ones can be far off, and in four salts with nearly degenerate d orbitals Fe's Mössbauer splittings were mostly 1.6 to 3 times too large."}, "notes": ["The gradients are for atoms at rest. Vzz is the tensor's principal value of largest size. A coupling is the size of eQVzz/h, for the isotope's tabulated quadrupole moment Q (Stone, IAEA, INDC(NDS)-0833, 2021). A site's number counts its element's sites in the structure's order.", "Spin–orbit coupling is left out, which can move the gradients at and beside Yb and W. In our tests it moved some heavy elements' by next to nothing, and Bi's in Bi₂Se₃ by over half.", "We haven't compared a gradient at W with measurement, so the known error doesn't cover it.", "The gradients are those of the magnetic state, whose order, uneven filling of the orbitals or slight distortion can give a site a gradient or an asymmetry that the structure's symmetry forbids. Where it makes a site's atoms differ, the largest is given. An NQR line leaves out the hyperfine field of that order, which would split it.", "The remaining notes are on the crystal's structure and ground state.", "r²SCAN binds trivalent Yb too weakly, by about 0.6 eV for each Yb atom beyond its usual error, and divalent YbCl₂ by 0.4, in our tests against measurement. It also puts Yb's filled 4f levels too high, which narrows the gap of a compound of divalent Yb or closes it.", "Beside the open 4f shell of trivalent Ce, Eu or Yb, the gap in r²SCAN usually opens at the 4f levels, and was 4 to 8 times too narrow in our tests on five oxides.", "With spin–orbit coupling a gap in r²SCAN is usually too narrow, so it needn't be nearer the real one than the gap without.", "r²SCAN can choose the wrong magnetic order, or give one to a crystal that really has none."], "caution": "Some of these results are doubtful; see the notes after them.", "values": {"sites": {"K": {"Vzz_1e21_V_per_m2": 0.61, "asymmetry": 0.06, "Vzz_axis": "along c", "isotope": "39K", "quadrupole_coupling_size_MHz": 0.888, "highest_NQR_line_MHz": 0.444}, "Yb": {"Vzz_1e21_V_per_m2": null}, "W": {"Vzz_1e21_V_per_m2": 28.5, "asymmetry": 0.81}, "O1": {"Vzz_1e21_V_per_m2": -2.62, "asymmetry": 0.6, "isotope": "17O", "quadrupole_coupling_size_MHz": 1.62, "highest_NQR_line_MHz": 0.458}, "O2": {"Vzz_1e21_V_per_m2": -1.85, "asymmetry": 0.63, "isotope": "17O", "quadrupole_coupling_size_MHz": 1.15, "highest_NQR_line_MHz": 0.322}, "O3": {"Vzz_1e21_V_per_m2": 2.84, "asymmetry": 0.33, "isotope": "17O", "quadrupole_coupling_size_MHz": 1.76, "highest_NQR_line_MHz": 0.517}, "O4": {"Vzz_1e21_V_per_m2": -3.07, "asymmetry": 0.62, "isotope": "17O", "quadrupole_coupling_size_MHz": 1.9, "highest_NQR_line_MHz": 0.536}}}, "structure": {"cell": {"a": 10.635, "b": 10.266, "c": 7.493, "beta": 130.8}, "sites": [["K", "4e", 0, 0.2011, 0.25], ["Yb", "4e", 0, 0.7729, 0.25], ["W", "8f", 0.1978, 0.4998, 0.2348], ["O", "8f", 0.0221, 0.3907, 0.9672], ["O", "8f", 0.1255, 0.0837, 0.689], ["O", "8f", 0.1917, 0.4243, 0.4439], ["O", "8f", 0.221, 0.1578, 0.123]], "relaxed_in": "r²SCAN", "starting_structure": "a measured one from the Crystallography Open Database"}, "ground_state": {"method": "r²SCAN", "program": "dft", "energy_above_hull_meV_per_atom": 0, "magnetic_order": "ferromagnetic", "kind_of_order_is_decided_in_this_method": false}, "notes_on_the_results": {"notes": ["In 10²¹ V/m², Vzz comes out as +16.5 (asymmetry 0.11) at Yb. That isn't given as a value, since the f shell may be partly filled, and this calculation can't be relied on for which of its orbitals are filled.", "Where the asymmetry is near 1, Vzz's sign and axis say little.", "The remaining notes are on the crystal's structure and ground state.", "Learned potentials relaxed some other structures of this formula and put them higher, and DFT didn't calculate them, so one may still be lower.", "The magnetic order is undecided, since the lowest states are too close to rank with confidence.", "The gap depends on the order: in r²SCAN and on the same k-points, another state, with opposed spins and no net moment, has a gap that is 0.08 eV wider.", "The magnetic order is in doubt, since the runs that ranked the orders may have filled the orbitals differently."]}, "run_times": {"this_property": ["r²SCAN single point with electric field gradients (24 atoms, 128 k-points, spin-polarised): 6.8 min on 16 vCPUs (AMD EPYC)."]}}